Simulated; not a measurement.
{"formula": "Tl3Cd2MnF9", "space_group": "P-3m1", "property": "magnetocrystalline anisotropy and orbital moments", "method": {"name": "r²SCAN with spin–orbit coupling, in the projected form, by second variation", "program": "dft", "known_error": "On insulators with first-row d³ or high-spin d⁵ ions in our tests, it missed the measured anisotropy by up to 0.35 meV per magnetic atom. On eight of those in the DFT code, second variation missed by up to 0.13 meV, which was half of that crystal's measured value, and gave the wrong sign for one with a tiny anisotropy. r²SCAN has no unique form for spins that can tilt. On 60 random magnets with small cells, in the DFT code but with older PAW data and coarser k-meshes, the spin–orbit part in its multicollinear form, which we trust less, differed from the projected form's by a median of 21%, and had the other sign for 6. In the projected form, second variation came within 10% of self-consistent runs for 56 of the 58 of those that had both."}, "notes": ["These values belong to the calculated collinear order, which may well not be the real one, and another order would have others.", "Spin–orbit coupling is added to the collinear state by second variation. In r²SCAN the spin moments within atomic spheres are Mn ±4.21 μB. This calculation leaves out the U, so its moments and gap differ from the ground state's. Without spin–orbit coupling, and on a rough k-mesh, the gap is about 2.0 eV.", "The anisotropy is for 0 K, and includes the dipolar energy.", "The remaining notes are on the crystal's structure and ground state.", "In our tests on five chlorides and bromides, the gap in r²SCAN with a U was up to 1.5 eV too narrow. We have tested no fluoride, whose gap may be several eV too narrow.", "With spin–orbit coupling a gap in r²SCAN+U is usually too narrow, so it needn't be nearer the real one than the gap without.", "r²SCAN+U can choose the wrong magnetic order, or give one to a crystal that really has none."], "caution": "Some of these results are doubtful; see the notes after them.", "structure": {"cell": {"a": 6.153, "c": 7.534}, "sites": [["Tl", "1a", 0, 0, 0], ["Tl", "2d", "1/3", "2/3", 0.3301], ["Cd", "2d", "1/3", "2/3", 0.8254], ["Mn", "1b", 0, 0, 0.5], ["F", "3e", 0.5, 0, 0], ["F", "6i", 0.1615, 0.8385, 0.6605]], "relaxed_in": "r²SCAN+U (U = 1.7 eV on Mn)", "starting_structure": "a calculated one from the Alexandria database"}, "values": {"anisotropy_constant_MJ_per_m3": 0.0089, "anisotropy_energy_meV_per_magnetic_atom": 0.014, "easy_axis": "a", "hard_axis": "[0.50 1 0.12]", "direction_is_clear_of_the_known_error": false}, "ground_state": {"method": "r²SCAN+U", "program": "dft", "energy_above_hull_meV_per_atom": 3, "magnetic_order": "antiferromagnetic"}, "notes_on_the_results": {"notes": ["In the calculated order, spins are opposed in 2/3 of the Mn–Mn pairs at 6.15 Å and in all at 7.53 Å. The real crystal's pattern can be another.", "The easiest direction comes out as a. Spins along [−0.12 −0.25 1] cost 0.0137 meV per magnetic atom more, and along [0.50 1 0.12], the hardest, 0.0286. The barrier between the first two is K = 0.0089 MJ/m³. K is less than semilocal functionals usually miss by in an insulator, so which direction is easier isn't settled. The order has less symmetry than the crystal, and this is for the domain whose spins are reversed by the shortest step along [110] and kept by that along a.", "In meV per magnetic atom, the energy along [−0.12 −0.25 1] less that along a is made of +0.0027 from spin–orbit coupling in second variation and +0.0109 from the dipolar fields between the atoms (without a sample's shape). Half the change in each element's spin–orbit energy is Tl +0.0006, Cd +0.0005, Mn +0.0019, F −0.0001. That splits what two elements cause together equally between them, and would add up to the first part if second order were exact.", "Orbital moments projected on orthogonalised (Löwdin) atomic orbitals are all under 0.002 μB.", "The dipolar part is summed over the spin density of the run without spin–orbit coupling. It leaves out each atom's field on itself, taking an atom to be all the points that lie nearest to it. With touching spheres as the atoms, it would be +0.0105 meV per magnetic atom, in place of +0.0109.", "In its projected form, r²SCAN sees the spin density only along the direction that is being tested, so a tilt of the spins away from that direction has no exchange field.", "The finest k-mesh has 240 points, with a smearing of 0.05 eV. The directions are compared by their free energies at that smearing. The PAW data and the cutoff, of 627 eV, are the defaults of the DFT code.", "The remaining notes are on the crystal's structure and ground state.", "The ground state's band edges weren't searched for again with spin–orbit coupling, so its gap with that may be too wide."]}, "run_times": {"this_property": ["r²SCAN single point (30 atoms, 30 k-points, spin-polarised): 26 s on 8 vCPUs (Intel Xeon).", "NumPy and SciPy, dipolar sum over the spin density: 12 s on 8 vCPUs (Intel Xeon).", "r²SCAN single point with force-theorem magnetic anisotropy, continued from the converged state, 2 runs (30 atoms, 30 k-points, spin-polarised): 68 s and 4.2 min (240-point k-mesh for the non-self-consistent bands) on 8 vCPUs (Intel Xeon).", "Together these used 48 vCPU-minutes."]}}